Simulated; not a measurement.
{"formula": "MgCd7O8", "space_group": "P3m1", "property": "infrared spectrum", "method": {"name": "r²SCAN, from the harmonic vibrations at Γ and the Born charges", "program": "dft", "known_error": "In our tests of r²SCAN on 200 measured infrared and Raman lines of 41 crystals, half of the frequencies were within 1.6% and nine in ten within 7%, soft ones worst, but no intensity was compared with a measurement."}, "notes": ["By symmetry, the optical modes are 11A1 + 15E, seen in both Raman and infrared spectra; and 4A2, seen in neither.", "Only a few kinds of bond are examined in naming a mode's motion, so it may also stretch others.", "The lines are at their harmonic, transverse frequencies. Stability away from Γ wasn't calculated. Intensities are areas, averaged over directions and for a mole of the formula as it's written. A relative one has the largest as 100, and is null where symmetry forbids the line. Brackets give the direction of the field that is absorbed. Only the main shares of the kinetic energy are given.", "The remaining notes are on the crystal's structure and ground state.", "The gap of an oxide of Zn, Cd, In or tetravalent Sn in r²SCAN is often half the real one."], "structure": {"cell": {"a": 7.184, "c": 5.597}, "sites": [["Mg", "1a", 0, 0, 0], ["Cd", "1b", "1/3", "2/3", 0.4919], ["Cd", "3d", 0.5026, 0.4974, 0.9916], ["Cd", "3d", 0.8376, 0.1624, 0.498], ["O", "1a", 0, 0, 0.3512], ["O", "1b", "1/3", "2/3", 0.8873], ["O", "3d", 0.5019, 0.4981, 0.3877], ["O", "3d", 0.8464, 0.1536, 0.8947]], "relaxed_in": "r²SCAN", "starting_structure": "a calculated one, made by putting other elements into a structure from the Materials Project or the Crystallography Open Database and relaxing it with the learned potential PET-OMat"}, "values": {"infrared_active_lines": 26, "strongest_line_cm-1": 367, "its_intensity_km_per_mol": 3314, "total_intensity_km_per_mol": 8754, "highest_polar_longitudinal_frequency_cm-1": 532, "lines": [{"frequency_cm-1": 44, "symmetry": "A2", "relative_intensity": null, "raman_active": false, "kinetic_energy": "Cd 90%"}, {"frequency_cm-1": 50, "symmetry": "E (⊥ c)", "relative_intensity": 0, "raman_active": true, "kinetic_energy": "Cd 88%"}, {"frequency_cm-1": 62, "symmetry": "E (⊥ c)", "relative_intensity": 0, "raman_active": true, "kinetic_energy": "Cd 88%"}, {"frequency_cm-1": 80, "symmetry": "E (⊥ c)", "relative_intensity": 0, "raman_active": true, "kinetic_energy": "Cd 93%"}, {"frequency_cm-1": 84, "symmetry": "A2", "relative_intensity": null, "raman_active": false, "kinetic_energy": "Cd 92%"}, {"frequency_cm-1": 85, "symmetry": "A1 (∥ c)", "relative_intensity": 0, "raman_active": true, "kinetic_energy": "Cd 90%"}, {"frequency_cm-1": 98, "symmetry": "E (⊥ c)", "relative_intensity": 0, "raman_active": true, "kinetic_energy": "Cd 88%"}, {"frequency_cm-1": 113, "symmetry": "E (⊥ c)", "relative_intensity": 0, "raman_active": true, "kinetic_energy": "Cd 93%"}, {"frequency_cm-1": 135, "symmetry": "A1 (∥ c)", "relative_intensity": 0, "raman_active": true, "kinetic_energy": "Cd 86%"}, {"frequency_cm-1": 159, "symmetry": "A1 (∥ c)", "relative_intensity": 0, "raman_active": true, "kinetic_energy": "Cd 97%"}, {"frequency_cm-1": 171, "symmetry": "E (⊥ c)", "relative_intensity": 0, "raman_active": true, "kinetic_energy": "Cd 97%"}, {"frequency_cm-1": 176, "symmetry": "A1 (∥ c)", "relative_intensity": 0, "raman_active": true, "kinetic_energy": "Cd 99%"}, {"frequency_cm-1": 263, "symmetry": "A1 (∥ c)", "relative_intensity": 17, "raman_active": true, "kinetic_energy": "Mg 38%, O 37%, Cd 25%"}, {"frequency_cm-1": 265, "symmetry": "E (⊥ c)", "relative_intensity": 12, "raman_active": true, "kinetic_energy": "Mg 46%, O 29%, Cd 25%"}, {"frequency_cm-1": 328, "symmetry": "A1 (∥ c)", "relative_intensity": 55, "raman_active": true, "kinetic_energy": "O 80%"}, {"frequency_cm-1": 353, "symmetry": "E (⊥ c)", "relative_intensity": 0, "raman_active": true, "kinetic_energy": "O 92%"}, {"frequency_cm-1": 367, "symmetry": "E (⊥ c)", "relative_intensity": 100, "raman_active": true, "kinetic_energy": "O 87%"}, {"frequency_cm-1": 370, "symmetry": "A2", "relative_intensity": null, "raman_active": false, "kinetic_energy": "O 90%"}, {"frequency_cm-1": 384, "symmetry": "E (⊥ c)", "relative_intensity": 37, "raman_active": true, "kinetic_energy": "O 90%"}, {"frequency_cm-1": 385, "symmetry": "A1 (∥ c)", "relative_intensity": 5, "raman_active": true, "kinetic_energy": "O 87%"}, {"frequency_cm-1": 398, "symmetry": "E (⊥ c)", "relative_intensity": 5, "raman_active": true, "kinetic_energy": "O 94%"}, {"frequency_cm-1": 415, "symmetry": "E (⊥ c)", "relative_intensity": 4, "raman_active": true, "kinetic_energy": "O 88%"}, {"frequency_cm-1": 428, "symmetry": "A2", "relative_intensity": null, "raman_active": false, "kinetic_energy": "O 92%"}, {"frequency_cm-1": 437, "symmetry": "A1 (∥ c)", "relative_intensity": 2, "raman_active": true, "kinetic_energy": "O 94%"}, {"frequency_cm-1": 458, "symmetry": "E (⊥ c)", "relative_intensity": 6, "raman_active": true, "kinetic_energy": "O 84%"}, {"frequency_cm-1": 477, "symmetry": "E (⊥ c)", "relative_intensity": 11, "raman_active": true, "kinetic_energy": "O 87%", "motion": "stretches Mg–O"}, {"frequency_cm-1": 481, "symmetry": "A1 (∥ c)", "relative_intensity": 0, "raman_active": true, "kinetic_energy": "O 97%"}, {"frequency_cm-1": 491, "symmetry": "A1 (∥ c)", "relative_intensity": 0, "raman_active": true, "kinetic_energy": "O 97%", "motion": "stretches Mg–O"}, {"frequency_cm-1": 493, "symmetry": "E (⊥ c)", "relative_intensity": 2, "raman_active": true, "kinetic_energy": "O 90%"}, {"frequency_cm-1": 513, "symmetry": "A1 (∥ c)", "relative_intensity": 7, "raman_active": true, "kinetic_energy": "O 73%, Mg 26%", "motion": "stretches Mg–O"}]}, "ground_state": {"method": "r²SCAN", "program": "dft", "energy_above_hull_meV_per_atom": 89, "magnetic_order": "none"}, "notes_on_the_results": {"notes": ["The Born charges, as means over directions and each element's atoms, are 1.87 for Mg, 2.30 for Cd and −2.24 for O."]}, "run_times": {"this_property": ["r²SCAN DFPT Γ-point phonons, permittivity and Born charges with their ground state (16 atoms, 189 k-points, further k-points of its own for the field's response): 3.7 min on 16 vCPUs (Intel Xeon)."]}}